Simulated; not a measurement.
{"material": "Ag(111) on Nb-ended NbB₂(0001) (aluminium diboride structure)", "family": "metal films on borides", "design": {"metal": "Ag(111)", "substrate": "NbB2(0001):Nb"}, "interface": "Ag(111) on Nb-ended NbB₂(0001) (aluminium diboride structure)", "metal_structure": "fcc", "model": "A clean film on a clean face, at 0 K. It is strained to a common cell with at least six of its atoms to a layer, and never to a smaller one or a multiple of that, even where the two lattices match, so it usually meets the face at many different sites. The work of adhesion is the work to part them, or twice the metal's surface energy if that is less. The contact angle follows from it by the Young–Dupré equation.", "method": "r²SCAN+rVV10 with PAW at 450 eV, in the DFT code. The learned potential PET-MAD searched for the face's reconstruction and the film's placing, and DFT relaxed the lowest that it found, with the ceramic's lower half held and the film's outer layers rigid. There is no dipole correction. Each material's crystal and surface energy, and an insulator's band edges, were calculated once beforehand, and aren't among this design's timed runs.", "check_against_measurements": {"summary": "The work of adhesion was compared with published wetting, mostly read at second hand (Samsonov 1973, Passerone 2006 and 2007, and others). Nearly all is of liquid drops, whose works were divided by 0.78, the median ratio of the liquids' measured tensions to the calculated surface energies. On 18 pairs, changes were 1.21 J/m² off, against 1.36 for predicting none. All 18 were calculated to wet fully, though 13 were measured at over 90°, perhaps on oxidised faces. Each value is then twice the metal's surface energy, whatever the substrate. With one disputed pair, Cu on TiB₂, the method is no better than predicting no change. The height is unchecked. Those pairs are all on TiB₂, ZrB₂ and HfB₂, so the other borides are unchecked, as are films of Sb, Bi and compounds.", "properties": {"work of adhesion": {"bar": "missed, with an error in a change of 1.21 J/m² where at most 0.45 was allowed, and 55% of signs right where 80% were needed", "least_change_taken_as_resolved": "1.3 J/m²"}}}, "work_of_adhesion_J_per_m2": 2.48, "work_to_part_J_per_m2": 3.12, "work_to_part_before_sides_relax_J_per_m2": 3.22, "work_to_part_by_PET_MAD_J_per_m2": 2.65, "given_back_as_sides_relax_J_per_m2": {"film": 0.07, "ceramic": 0.03}, "contact_angle_degrees": 0, "metal_surface_energy_J_per_m2": 1.24, "ceramic_surface_energy_mean_of_both_faces_J_per_m2": 3.32, "first_layer_above_highest_ceramic_atom_angstrom": 2.5, "first_layer_to_nearest_ceramic_atom": {"Ag–B": {"least_angstrom": 3.96, "mean_angstrom": 4.1, "film_atoms": 12, "film_atoms_near_the_least": 12, "near_means_within_angstrom": 0.35}, "Ag–Nb": {"least_angstrom": 2.74, "mean_angstrom": 2.81, "film_atoms": 12, "film_atoms_near_the_least": 12, "near_means_within_angstrom": 0.35}}, "in_the_top_angstrom_of_a_cell_of_the_bare_face": "1 Nb", "area_angstrom2": 83.2, "film_principal_strains": [0.035, -0.0685], "angle_as_laid_between_film_shortest_in_plane_bond_and_face_shortest_repeat_degrees": 27.5, "k_mesh": [5, 2, 1], "structure_relaxed_by_PET_MAD": {"cell_angstrom": [[-0.0, 5.369, 0.0], [-15.499, 0.0, 0.0], [0.0, 0.0, 28.907]], "elements": ["B", "B", "B", "B", "B", "B", "B", "B", "B", "B", "B", "B", "B", "B", "B", "B", "B", "B", "B", "B", "Nb", "Nb", "Nb", "Nb", "Nb", "Nb", "Nb", "Nb", "Nb", "Nb", "B", "B", "B", "B", "B", "B", "B", "B", "B", "B", "B", "B", "B", "B", "B", "B", "B", "B", "B", "B", "Nb", "Nb", "Nb", "Nb", "Nb", "Nb", "Nb", "Nb", "Nb", "Nb", "B", "B", "B", "B", "B", "B", "B", "B", "B", "B", "B", "B", "B", "B", "B", "B", "B", "B", "B", "B", "Nb", "Nb", "Nb", "Nb", "Nb", "Nb", "Nb", "Nb", "Nb", "Nb", "Ag", "Ag", "Ag", "Ag", "Ag", "Ag", "Ag", "Ag", "Ag", "Ag", "Ag", "Ag", "Ag", "Ag", "Ag", "Ag", "Ag", "Ag", "Ag", "Ag", "Ag", "Ag", "Ag", "Ag", "Ag", "Ag", "Ag", "Ag", "Ag", "Ag", "Ag", "Ag", "Ag", "Ag", "Ag", "Ag", "Ag", "Ag", "Ag", "Ag", "Ag", "Ag", "Ag", "Ag", "Ag", "Ag", "Ag", "Ag"], "positions_angstrom": [[-12.399, 1.789, 5.5], [-13.949, 4.474, 5.5], [-9.299, 1.789, 5.5], [-10.849, 4.474, 5.5], [-6.2, 1.789, 5.5], [-7.75, 4.474, 5.5], [-3.1, 1.789, 5.5], [-4.65, 4.474, 5.5], [-0.0, 1.789, 5.5], [-1.55, 4.474, 5.5], [-10.849, 0.894, 5.5], [-12.399, 3.579, 5.5], [-7.749, 0.894, 5.5], [-9.299, 3.579, 5.5], [-4.65, 0.894, 5.5], [-6.199, 3.579, 5.5], [-1.55, 0.894, 5.5], [-3.1, 3.579, 5.5], [-13.949, 0.894, 5.5], [0.0, 3.579, 5.5], [-12.399, 5.368, 7.157], [-13.949, 2.684, 7.157], [-9.299, 5.368, 7.157], [-10.849, 2.684, 7.157], [-6.199, 5.368, 7.157], [-7.749, 2.684, 7.157], [-3.1, 5.368, 7.157], [-4.65, 2.684, 7.157], [-0.0, 5.368, 7.157], [-1.55, 2.684, 7.157], [-12.399, 1.79, 8.788], [-13.949, 4.474, 8.788], [-9.299, 1.79, 8.788], [-10.849, 4.474, 8.788], [-6.199, 1.79, 8.788], [-7.749, 4.474, 8.788], [-3.1, 1.79, 8.788], [-4.65, 4.474, 8.788], [0.0, 1.79, 8.788], [-1.55, 4.474, 8.788], [-10.849, 0.895, 8.788], [-12.399, 3.579, 8.788], [-7.749, 0.895, 8.788], [-9.299, 3.579, 8.788], [-4.65, 0.895, 8.788], [-6.199, 3.579, 8.788], [-1.55, 0.895, 8.788], [-3.1, 3.579, 8.788], [-13.949, 0.895, 8.788], [0.0, 3.579, 8.788], [-12.398, 0.002, 10.466], [-13.946, 2.685, 10.466], [-9.297, 0.003, 10.473], [-10.846, 2.687, 10.465], [-6.196, 0.002, 10.465], [-7.749, 2.687, 10.465], [-3.096, 0.001, 10.466], [-4.648, 2.686, 10.467], [0.001, 0.0, 10.465], [-1.548, 2.684, 10.472], [-12.39, 1.793, 12.132], [-13.95, 4.469, 12.156], [-9.298, 1.789, 12.159], [-10.853, 4.478, 12.152], [-6.205, 1.794, 12.132], [-7.741, 4.479, 12.15], [-3.097, 1.787, 12.162], [-4.645, 4.47, 12.156], [0.002, 1.785, 12.161], [-1.549, 4.475, 12.13], [-10.846, 0.899, 12.161], [-12.394, 3.585, 12.153], [-7.748, 0.901, 12.16], [-9.297, 3.579, 12.132], [-4.64, 0.892, 12.134], [-6.199, 3.587, 12.154], [-1.548, 0.897, 12.156], [-3.104, 3.576, 12.154], [-13.955, 0.891, 12.135], [-15.489, 3.575, 12.152], [-12.43, 5.401, 13.674], [-13.907, 2.65, 13.679], [-9.293, 5.334, 13.677], [-10.834, 2.703, 13.694], [-6.162, 5.404, 13.676], [-7.76, 2.704, 13.692], [-3.079, 5.35, 13.694], [-4.685, 2.651, 13.679], [-0.018, 5.348, 13.693], [-1.542, 2.718, 13.674], [-9.307, 3.455, 16.134], [-9.318, 6.183, 16.3], [-11.852, 4.503, 16.226], [-14.544, 3.463, 16.238], [-11.933, 7.213, 16.163], [-14.42, 6.127, 16.172], [-17.058, 4.534, 16.14], [-19.582, 3.469, 16.25], [-17.07, 7.167, 16.274], [-19.705, 6.132, 16.162], [-6.771, 4.506, 16.218], [-6.693, 7.214, 16.171], [-7.73, 3.27, 18.622], [-7.698, 5.961, 18.64], [-10.287, 4.7, 18.634], [-12.891, 3.283, 18.625], [-10.322, 7.394, 18.648], [-12.877, 5.966, 18.623], [-15.479, 4.699, 18.632], [-18.029, 3.27, 18.643], [-15.451, 7.374, 18.636], [-18.072, 5.946, 18.635], [-20.641, 4.686, 18.631], [-20.629, 7.372, 18.623], [-6.1, 3.307, 21.054], [-6.1, 5.991, 21.054], [-8.683, 4.649, 21.054], [-11.266, 3.307, 21.054], [-8.683, 7.333, 21.054], [-11.266, 5.991, 21.054], [-13.849, 4.649, 21.054], [-16.432, 3.307, 21.054], [-13.849, 7.333, 21.054], [-16.432, 5.991, 21.054], [-19.015, 4.649, 21.054], [-19.015, 7.333, 21.054], [-9.544, 3.307, 23.407], [-9.544, 5.991, 23.407], [-12.127, 4.649, 23.407], [-14.71, 3.307, 23.407], [-12.127, 7.333, 23.407], [-14.71, 5.991, 23.407], [-17.293, 4.649, 23.407], [-19.876, 3.307, 23.407], [-17.293, 7.333, 23.407], [-19.876, 5.991, 23.407], [-6.961, 4.649, 23.407], [-6.961, 7.333, 23.407]]}, "structure_relaxed_by_DFT": {"cell_angstrom": [[-0.0, 5.369, 0.0], [-15.499, 0.0, 0.0], [0.0, 0.0, 28.907]], "elements": ["B", "B", "B", "B", "B", "B", "B", "B", "B", "B", "B", "B", "B", "B", "B", "B", "B", "B", "B", "B", "Nb", "Nb", "Nb", "Nb", "Nb", "Nb", "Nb", "Nb", "Nb", "Nb", "B", "B", "B", "B", "B", "B", "B", "B", "B", "B", "B", "B", "B", "B", "B", "B", "B", "B", "B", "B", "Nb", "Nb", "Nb", "Nb", "Nb", "Nb", "Nb", "Nb", "Nb", "Nb", "B", "B", "B", "B", "B", "B", "B", "B", "B", "B", "B", "B", "B", "B", "B", "B", "B", "B", "B", "B", "Nb", "Nb", "Nb", "Nb", "Nb", "Nb", "Nb", "Nb", "Nb", "Nb", "Ag", "Ag", "Ag", "Ag", "Ag", "Ag", "Ag", "Ag", "Ag", "Ag", "Ag", "Ag", "Ag", "Ag", "Ag", "Ag", "Ag", "Ag", "Ag", "Ag", "Ag", "Ag", "Ag", "Ag", "Ag", "Ag", "Ag", "Ag", "Ag", "Ag", "Ag", "Ag", "Ag", "Ag", "Ag", "Ag", "Ag", "Ag", "Ag", "Ag", "Ag", "Ag", "Ag", "Ag", "Ag", "Ag", "Ag", "Ag"], "positions_angstrom": [[-12.399, 1.789, 5.5], [-13.949, 4.474, 5.5], [-9.299, 1.789, 5.5], [-10.849, 4.474, 5.5], [-6.2, 1.789, 5.5], [-7.75, 4.474, 5.5], [-3.1, 1.789, 5.5], [-4.65, 4.474, 5.5], [-0.0, 1.789, 5.5], [-1.55, 4.474, 5.5], [-10.849, 0.894, 5.5], [-12.399, 3.579, 5.5], [-7.749, 0.894, 5.5], [-9.299, 3.579, 5.5], [-4.65, 0.894, 5.5], [-6.199, 3.579, 5.5], [-1.55, 0.894, 5.5], [-3.1, 3.579, 5.5], [-13.949, 0.894, 5.5], [0.0, 3.579, 5.5], [-12.399, 5.368, 7.157], [-13.949, 2.684, 7.157], [-9.299, 5.368, 7.157], [-10.849, 2.684, 7.157], [-6.199, 5.368, 7.157], [-7.749, 2.684, 7.157], [-3.1, 5.368, 7.157], [-4.65, 2.684, 7.157], [0.0, 5.368, 7.157], [-1.55, 2.684, 7.157], [-12.399, 1.79, 8.788], [-13.949, 4.474, 8.788], [-9.299, 1.79, 8.788], [-10.849, 4.474, 8.788], [-6.199, 1.79, 8.788], [-7.749, 4.474, 8.788], [-3.1, 1.79, 8.788], [-4.65, 4.474, 8.788], [0.0, 1.79, 8.788], [-1.55, 4.474, 8.788], [-10.849, 0.895, 8.788], [-12.399, 3.579, 8.788], [-7.749, 0.895, 8.788], [-9.299, 3.579, 8.788], [-4.65, 0.895, 8.788], [-6.199, 3.579, 8.788], [-1.55, 0.895, 8.788], [-3.1, 3.579, 8.788], [-13.949, 0.895, 8.788], [0.0, 3.579, 8.788], [-12.399, -0.002, 10.442], [-13.95, 2.683, 10.443], [-9.3, -0.001, 10.442], [-10.85, 2.683, 10.443], [-6.201, -0.002, 10.443], [-7.75, 2.683, 10.443], [-3.101, -0.002, 10.443], [-4.65, 2.683, 10.442], [0.0, -0.002, 10.443], [-1.551, 2.682, 10.443], [-12.395, 1.789, 12.099], [-13.951, 4.469, 12.121], [-9.3, 1.785, 12.116], [-10.854, 4.476, 12.116], [-6.205, 1.79, 12.099], [-7.746, 4.475, 12.118], [-3.101, 1.788, 12.126], [-4.649, 4.469, 12.12], [-0.001, 1.788, 12.126], [-1.55, 4.472, 12.092], [-10.849, 0.891, 12.126], [-12.398, 3.579, 12.119], [-7.751, 0.89, 12.126], [-9.3, 3.576, 12.093], [-4.646, 0.89, 12.1], [-6.202, 3.578, 12.12], [-1.551, 0.894, 12.114], [-3.106, 3.572, 12.117], [-13.954, 0.89, 12.1], [-15.494, 3.572, 12.119], [-12.435, 5.395, 13.635], [-13.912, 2.65, 13.638], [-9.301, 5.332, 13.633], [-10.833, 2.696, 13.634], [-6.165, 5.396, 13.635], [-7.768, 2.692, 13.635], [-3.079, 5.351, 13.634], [-4.688, 2.652, 13.638], [-0.022, 5.355, 13.636], [-1.552, 2.713, 13.629], [-9.297, 3.453, 16.047], [-9.284, 6.176, 16.244], [-11.829, 4.505, 16.179], [-14.515, 3.485, 16.188], [-11.909, 7.21, 16.093], [-14.412, 6.151, 16.096], [-17.045, 4.541, 16.048], [-19.563, 3.474, 16.195], [-17.037, 7.181, 16.225], [-19.677, 6.14, 16.093], [-6.755, 4.501, 16.176], [-6.675, 7.208, 16.094], [-7.743, 3.276, 18.528], [-7.69, 5.97, 18.561], [-10.282, 4.683, 18.548], [-12.884, 3.291, 18.543], [-10.327, 7.377, 18.55], [-12.886, 5.974, 18.529], [-15.492, 4.696, 18.536], [-18.026, 3.29, 18.554], [-15.443, 7.369, 18.556], [-18.076, 5.966, 18.54], [-20.633, 4.679, 18.546], [-20.636, 7.366, 18.53], [-6.11, 3.31, 20.922], [-6.11, 5.994, 20.922], [-8.693, 4.652, 20.922], [-11.276, 3.31, 20.922], [-8.693, 7.336, 20.922], [-11.276, 5.994, 20.922], [-13.859, 4.652, 20.922], [-16.442, 3.31, 20.922], [-13.859, 7.336, 20.922], [-16.442, 5.994, 20.922], [-19.025, 4.652, 20.922], [-19.025, 7.336, 20.922], [-9.554, 3.31, 23.275], [-9.554, 5.994, 23.275], [-12.137, 4.652, 23.275], [-14.72, 3.31, 23.275], [-12.137, 7.336, 23.275], [-14.72, 5.994, 23.275], [-17.303, 4.652, 23.275], [-19.886, 3.31, 23.275], [-17.303, 7.336, 23.275], [-19.886, 5.994, 23.275], [-6.971, 4.652, 23.275], [-6.971, 7.336, 23.275]]}, "work_of_adhesion_is_capped": "The calculated work to part is larger than the metal's own work of cohesion, so the work of adhesion is the latter. The work to part is the interface's, and a margin of under about 0.1 J/m² doesn't settle which would break first.", "run_times": ["search of a film's placings with PET-MAD (138 atoms): 36 s on 16 vCPUs (Intel Xeon).", "r²SCAN+rVV10 relaxation of a slab, 5 runs (48 to 138 atoms): 27 to 244 s each on 16 vCPUs (AMD EPYC, Intel Xeon)."]}